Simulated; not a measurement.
{"formula": "Pd14SnTe", "space_group": "P4/mmm", "property": "optical response and colour of a metal", "method": {"name": "r²SCAN", "program": "dft", "known_error": "In our tests on 21 metals, its reflectance near 633 nm missed the measured one by 4 percentage points in the median, but by 19 to 28 in copper, TiN and AuAl₂, and in an earlier test by 38 in VN."}, "notes": ["The spectrum is that of independent particles, without local fields or spin–orbit coupling. The free electrons' damping isn't calculated, but taken as 0.1 eV. The transitions between bands are smeared by 0.1 eV, and their lifetimes, which would smooth peaks and dips, are left out.", "A reflectance is a flat surface's at normal incidence, and the colour is that of its mirror reflection in daylight. They and ε are means over polarisations. The film is free-standing and has that mean ε, and the sunlight is AM1.5G. The sphere is far smaller than the wavelength, and a value for a range is a mean over photon energy.", "The lowest plasmon is taken as the first energy at which ε₁ rises through zero with an ε₂ under 2, or under 5 if that zero is sharp."], "structure": {"cell": {"a": 5.739, "c": 7.569}, "sites": [["Pd", "1a", 0, 0, 0], ["Pd", "1c", 0.5, 0.5, 0], ["Pd", "2e", 0, 0.5, 0.5], ["Pd", "2f", 0, 0.5, 0], ["Pd", "8r", 0.2495, 0.2495, 0.2489], ["Sn", "1b", 0, 0, 0.5], ["Te", "1d", 0.5, 0.5, 0.5]], "relaxed_in": "r²SCAN", "starting_structure": "a calculated one from the Alexandria database"}, "values": {"unscreened_plasma_energy_of_free_electrons_eV": 3.64, "least_unscreened_plasma_energy_over_polarisations_eV": 3.5, "polarisation_of_plasmon_and_onset": "none, as they are those of the mean ε", "lowest_plasmon_eV": null, "interband_onset_eV": null, "reflectance_percent": {"450 nm": 59, "550 nm": 61, "633 nm": 64, "650 nm": 64}, "permittivity_at_633_nm": {"ε1": -9.2, "ε2": 20}, "interband_ε2": {"0.5 eV": 129, "0.75 eV": 63, "1 eV": 41, "1.25 eV": 35, "1.5 eV": 25, "2 eV": 19, "3 eV": 11, "5 eV": 5.6}, "plasmonic_quality_−ε1/ε2_at_633_nm": 0.47, "colour_CIELAB": {"L*": 82, "a*": 1, "b*": 2, "C*": 2}, "sunlight_absorbed_by_an_opaque_piece_percent": 32, "daylight_through_a_10_nm_film_percent": 24, "width_of_hyperbolic_range_eV": 0.0, "absorption_of_a_small_sphere_in_water_um2_per_um3": {"400 to 700 nm": 17, "700 to 1350 nm": 4.3}, "mean_interband_ε2_from_800_to_2500_nm": 51}, "ground_state": {"method": "r²SCAN", "program": "dft", "energy_above_hull_meV_per_atom": 30, "magnetic_order": "none"}, "notes_on_the_results": {"notes": ["The free electrons' plasma energy is 3.64 eV (3.5 across c and 3.9 along c). The mean ε₁ first rises through zero at 6.43 eV, but with an ε₂ of 3.6 that is too damped to count as a plasmon. With such a loss a zero counts only if its width is under a fifth of its energy, and this one's width is 6.04 eV. The mean ε has no plasmon up to 24 eV.", "The mean ε₂ of the transitions between bands is already over 1 at 0.3 eV, the lowest energy that is looked at, so no onset is given.", "At 633 nm, depending on the polarisation, it reflects 62% across c and 67% along c, a contrast of 5 points.", "The absorption of a small sphere of it in water has no strong, clear peak between 0.5 and 5 eV, but rises to 83 μm² per μm³ by 5 eV. The sphere's plasmon needs ε₁ near −3.5 and a small ε₂.", "From 6.30 eV to 6.85 eV, ε₁ is negative for one polarisation and positive for another. But to count as hyperbolic it has to be larger in size than ε₂ in both, and no such range is 0.05 eV wide. Within that stretch it comes nearest at 6.52 eV, where ε is 0.29 + 3.9i across c and −0.32 + 3.3i along c."]}, "run_times": {"this_property": ["r²SCAN single point with independent-particle optics (16 atoms, 256 k-points, 290 bands, k·p interpolation between the k-points): 8.0 min on 4 vCPUs (Intel Xeon)."]}}